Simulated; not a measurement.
{"formula": "Cs3Sb2", "space_group": "C2/c", "property": "electric field gradients and quadrupole couplings", "method": {"name": "r²SCAN+rVV10", "program": "dft", "known_error": "In our tests on 74 crystals, none a known magnet or with a U, 83 quadrupole couplings lay typically 10% from the measured ones, but small ones can be far off, and in four salts with nearly degenerate d orbitals Fe's Mössbauer splittings were mostly 1.6 to 3 times too large."}, "notes": ["The gradients are for atoms at rest. Vzz is the tensor's principal value of largest size. A coupling is the size of eQVzz/h, for the isotope's tabulated quadrupole moment Q (Stone, IAEA, INDC(NDS)-0833, 2021). A site's number counts its element's sites in the structure's order.", "Spin–orbit coupling is left out, which can move the gradients at and beside Sb. In our tests it moved some heavy elements' by next to nothing, and Bi's in Bi₂Se₃ by over half.", "The gradients are those of the magnetic state, whose order, uneven filling of the orbitals or slight distortion can give a site a gradient or an asymmetry that the structure's symmetry forbids. Where it makes a site's atoms differ, the largest is given. An NQR line leaves out the hyperfine field of that order, which would split it."], "caution": "Some of these results are doubtful; see the notes after them.", "values": {"sites": {"Cs1": {"Vzz_1e21_V_per_m2": -2.78, "asymmetry": 0.65, "isotope": "133Cs", "quadrupole_coupling_size_MHz": 0.231, "highest_NQR_line_MHz": 0.047}, "Cs2": {"Vzz_1e21_V_per_m2": 3.84, "asymmetry": 0.47, "isotope": "133Cs", "quadrupole_coupling_size_MHz": 0.319, "highest_NQR_line_MHz": 0.067}, "Sb": {"Vzz_1e21_V_per_m2": 26.1, "asymmetry": 0.87, "Vzz_axis": "towards a neighbouring Sb", "isotope": "121Sb", "quadrupole_coupling_size_MHz": 343, "highest_NQR_line_MHz": 92.5}}}, "structure": {"cell": {"a": 9.866, "b": 10.001, "c": 10.027, "beta": 103.63}, "sites": [["Cs", "4e", 0, 0.1641, 0.25], ["Cs", "8f", 0.2148, 0.4533, 0.988], ["Sb", "8f", 0.0919, 0.2191, 0.6644]], "relaxed_in": "r²SCAN+rVV10", "starting_structure": "a calculated one, made by putting other elements into a structure from the Materials Project or the Crystallography Open Database and relaxing it with the learned potential PET-OMat"}, "ground_state": {"method": "r²SCAN+rVV10", "program": "dft", "energy_above_hull_meV_per_atom": 21, "magnetic_order": "ferromagnetic", "kind_of_order_is_decided_in_this_method": false}, "notes_on_the_results": {"notes": ["By Löwdin's projections, Sb's p orbital along the axis of Vzz holds 0.98 electrons, and the two across it 1.31 each on average. These counts move charge from anions to cations, so they compare only between sites with like neighbours, and to about 0.03 electron. In our tests such counts followed large changes of a gradient, but not always those of about 10%.", "At Cs1 and Cs2, a coarser mesh of k-points may change the gradient by up to a quarter, or by 0.04 × 10²¹ V/m² where it is small.", "Where the asymmetry is near 1, Vzz's sign and axis say little.", "The remaining notes are on the crystal's structure and ground state.", "The magnetic order is undecided, since a rougher run with opposed spins, which are slight within the atomic spheres, ended near or below parallel spins and wasn't followed up. DFT often gives a metal weak moments that the real one lacks, so this one's may not be real."]}, "run_times": {"this_property": ["r²SCAN+rVV10 single point with electric field gradients, 2 runs (10 atoms, spin-polarised): 83 s (400 k-points) and 4.0 min (864 k-points) on 16 vCPUs.", "r²SCAN+rVV10 single point (10 atoms, 196 k-points, spin-polarised): 2.9 min on 16 vCPUs (Intel Xeon).", "Together these used 2.2 vCPU-hours."]}}